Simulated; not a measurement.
{"formula": "C13H9F4I2NOS", "space_group": "P2_1", "property": "relaxed structure and formation energy", "method": {"name": "r²SCAN+rVV10", "program": "dft", "known_error": "On molecular and organic crystals with hydrogen in our tests, none with a Hubbard U, it put 14 formation energies 0.1 eV per atom below their measured enthalpies, and made volumes 5% too small, on average. Its competing phases and elements may have used any of our builds. Put on one zero, their energies agreed within 0.13 meV per atom in nine of ten, but about one magnetic run in fifty ended in another state."}, "notes": ["The values with spin–orbit coupling rest on a further run, with no atom moved. All the others leave it out.", "The hull is built from a list of measured and predicted phases of these elements, in the same method. Most of those were relaxed by a learned potential and then loosely by DFT, which in a few left the potential's cell as it was.", "The formation energy leaves out zero-point energy, which matters with so much hydrogen, and in our tests those of compounds rich in N–H bonds lay 0.06 to 0.19 eV per atom below their measured enthalpies.", "The cohesive energy is relative to free atoms, and not to free molecules.", "An organic compound can lie far above the hull and still keep, since its bonds change only over high barriers.", "The groups are judged by their atoms' distances, and leave out bonds to metals.", "A label such as C1 counts that element's sites, in the structure's order.", "Our list of phases has no other structure of this formula, so none was compared.", "In a crystal of molecules, the gap in r²SCAN+rVV10 was typically 35 to 45% narrower than by G₀W₀ in our tests."], "structure": {"cell": {"a": 8.756, "b": 6.045, "c": 15.407, "beta": 103.44}, "sites": [["C", "2a", 0.012, 0, 0.3308], ["C", "2a", 0.0315, 0.6514, 0.7387], ["C", "2a", 0.0604, 0.294, 0.6739], ["C", "2a", 0.15, 0.5963, 0.8123], ["C", "2a", 0.1791, 0.2418, 0.748], ["C", "2a", 0.2253, 0.3911, 0.8184], ["C", "2a", 0.2502, 0.7492, 0.1693], ["C", "2a", 0.3018, 0.9505, 0.1438], ["C", "2a", 0.3089, 0.6794, 0.2565], ["C", "2a", 0.3487, 0.3303, 0.8998], ["C", "2a", 0.4072, 0.0798, 0.2037], ["C", "2a", 0.4145, 0.809, 0.3162], ["C", "2a", 0.4649, 0.0118, 0.2911], ["H", "2a", 0.0243, 0.312, 0.2656], ["H", "2a", 0.0258, 0.1769, 0.6198], ["H", "2a", 0.0337, 0.343, 0.4636], ["H", "2a", 0.1856, 0.7157, 0.8658], ["H", "2a", 0.2291, 0.3928, 0.4789], ["H", "2a", 0.2372, 0.0823, 0.7507], ["H", "2a", 0.2939, 0.2667, 0.9516], ["H", "2a", 0.4185, 0.4738, 0.9282], ["H", "2a", 0.4268, 0.202, 0.8852], ["O", "2a", 0.1431, 0.9031, 0.4954], ["N", "2a", 0.1337, 0.3152, 0.4408], ["S", "2a", 0.1732, 0.0558, 0.4235], ["I", "2a", 0.0933, 0.5572, 0.0783], ["I", "2a", 0.3766, 0.7027, 0.6175], ["F", "2a", 0.2541, 0.0195, 0.0593], ["F", "2a", 0.2642, 0.4865, 0.2844], ["F", "2a", 0.4555, 0.2699, 0.1743], ["F", "2a", 0.4655, 0.7355, 0.3996]], "relaxed_in": "r²SCAN+rVV10", "before_relaxation": {"source": "a measured one from the Crystallography Open Database", "space_group": "P2_1", "cell": {"a": 8.867, "b": 6.102, "c": 15.553, "beta": 103.91}, "sites": [["C", "2a", 0.0116, 0, 0.3308], ["C", "2a", 0.0277, 0.6399, 0.7394], ["C", "2a", 0.0596, 0.2981, 0.6707], ["C", "2a", 0.1447, 0.5819, 0.8123], ["C", "2a", 0.1786, 0.2421, 0.7462], ["C", "2a", 0.2199, 0.3834, 0.8162], ["C", "2a", 0.25, 0.762, 0.1699], ["C", "2a", 0.3008, 0.9606, 0.1453], ["C", "2a", 0.3084, 0.6906, 0.2565], ["C", "2a", 0.3426, 0.3225, 0.8986], ["C", "2a", 0.4063, 0.0826, 0.2049], ["C", "2a", 0.4152, 0.8175, 0.315], ["C", "2a", 0.4647, 0.0143, 0.2904], ["H", "2a", 0.0246, 0.2762, 0.2617], ["H", "2a", 0.0296, 0.1993, 0.6224], ["H", "2a", 0.0363, 0.3236, 0.4277], ["H", "2a", 0.1734, 0.681, 0.8606], ["H", "2a", 0.1777, 0.3524, 0.4871], ["H", "2a", 0.2301, 0.1051, 0.7482], ["H", "2a", 0.2926, 0.2569, 0.9422], ["H", "2a", 0.3995, 0.4543, 0.9238], ["H", "2a", 0.415, 0.2168, 0.8831], ["O", "2a", 0.1419, 0.9129, 0.4952], ["N", "2a", 0.1303, 0.3133, 0.439], ["S", "2a", 0.1708, 0.0574, 0.4243], ["I", "2a", 0.0922, 0.5751, 0.0804], ["I", "2a", 0.3755, 0.704, 0.6179], ["F", "2a", 0.2512, 0.0312, 0.0631], ["F", "2a", 0.2628, 0.5019, 0.2836], ["F", "2a", 0.4544, 0.2739, 0.1767], ["F", "2a", 0.4678, 0.7421, 0.3981]]}}, "values": {"formation_energy_eV_per_atom": -0.277, "energy_above_hull_meV_per_atom": 360, "cohesive_energy_eV_per_atom": 4.74, "band_gap_eV": 3.27, "gap_is_direct": false, "least_direct_gap_eV": 3.31, "density_g_per_cm3": 2.33, "volume_Å3_per_atom": 12.79, "magnetic_order": "none", "formation_energy_with_spin_orbit_eV_per_atom": -0.276, "band_gap_with_spin_orbit_eV": 3.27, "least_direct_gap_with_spin_orbit_eV": 3.31, "covalent_groups_of_non_metals_per_formula_unit": {"C7H9NOS": 1, "C6F4I2": 1}, "dimensions_of_bonding": 0, "is_polar": true, "nearest_neighbours_Å": {"H–N": 1.02, "C–H": 1.08, "C–F": 1.33, "C–C": 1.38, "O–S": 1.51, "C–I": 2.07}, "neighbours": {"C1": "2 C at 1.39 Å (121° apart) and 1 S at 1.79 Å", "C2, C3, C4 and C5": "1 H at 1.08 to 1.09 Å and 2 C at 1.39 to 1.40 Å (C–C–C 119 to 121°)", "C6": "3 C (2 at 1.40 and 1 at 1.50 Å)", "C7 and C13": "2 C at 1.39 Å (118° apart) and 1 I at 2.07 to 2.08 Å", "C8, C9, C11 and C12": "1 F at 1.33 to 1.34 Å and 2 C at 1.38 to 1.39 Å", "C10": "3 H at 1.09 Å and 1 C at 1.50 Å", "H1, H2, H4, H6, H7, H8 and H9": "1 C at 1.08 to 1.09 Å", "H3": "1 N at 1.03 Å, facing 1 O at 1.84 Å (N–H···O 178°)", "H5": "1 N at 1.02 Å, facing 1 I at 2.91 Å (N–H···I 152°)", "O": "1 S at 1.51 Å", "N": "2 H at 1.02 and 1.03 Å (112° apart) and 1 S at 1.64 Å", "S": "1 O at 1.51 Å, 1 N at 1.64 Å and 1 C at 1.79 Å", "I1 and I2": "1 C at 2.07 to 2.08 Å", "F1, F2, F3 and F4": "1 C at 1.33 to 1.34 Å"}, "lowest_mixture_of_other_formulas": [{"formula": "C", "share_of_atoms": 0.419}, {"formula": "NH4(HF)3F", "space_group": "R3c", "share_of_atoms": 0.194, "formation_energy_eV_per_atom": -1.365, "structure_is_from": "the Materials Project"}, {"formula": "(H3O)F", "space_group": "Pnma", "share_of_atoms": 0.161, "formation_energy_eV_per_atom": -1.363, "structure_is_from": "the Materials Project"}, {"formula": "NH4HF2", "space_group": "Pmna", "share_of_atoms": 0.129, "formation_energy_eV_per_atom": -1.183, "structure_is_from": "the Materials Project"}, {"formula": "I2", "share_of_atoms": 0.065}, {"formula": "S", "share_of_atoms": 0.032}], "energy_above_that_mixture_meV_per_atom": 360}, "measured": ["The calculation began from the structure of COD 7210914 (Eccles et al., CrystEngComm, 2013, doi:10.1039/c3ce40932e)."], "notes_on_the_results": {"notes": ["DFT reaches this structure both by itself and after a learned potential has taken the relaxation's first steps. No distortion of lower symmetry was looked for, except any that an order of spins or orbitals brings, so the crystal may be unstable against one.", "The strongest bonds, judged by their lengths, form separate C₇H₉ONS and C₆I₂F₄ groups, and the shortest contact between those is H–O at 1.84 Å. That joins two of one kind of part, and not parts of different kinds. Between atoms other than H it is O–I at 2.72 Å.", "The formation energy is relative to graphite, H₂ molecules, O₂ molecules, N₂ molecules, orthorhombic S₈, solid I₂ and F₂ molecules.", "No moments survive from a start with parallel spins.", "The band gap is indirect, from the zone-boundary point k = (0, 0, 0.5) to Γ. At their nearest, the two edges' k-points lie 0.21 Å⁻¹ apart. The least direct gap lies at Γ. Here k is in the reciprocal axes of the conventional cell."]}, "run_times": {"relaxation_and_ground_state": ["The learned potential PET-MAD, first guess at the structure, which DFT may not use (62 atoms): 56 s on 4 vCPUs (AMD EPYC).", "r²SCAN+rVV10 single point, 3 runs (62 atoms): from 12 s (8 k-points) to 43 s (12 k-points, spin-polarised) on 16 vCPUs (Intel Xeon), summing to 80 s.", "r²SCAN+rVV10 relaxation, 5 runs (62 atoms): from 13 s (12 k-points, 2 steps) to 95 s (12 k-points, 17 steps) on 16 vCPUs, summing to 3.8 min.", "r²SCAN+rVV10 single point with band energies, 3 runs (62 atoms, 12 k-points): from 24 s (bands at 17 k-points) to 49 s (bands at 47 k-points) on 16 vCPUs, summing to 1.7 min.", "r²SCAN+rVV10+SOC single point with band energies (62 atoms, 8 k-points, bands at 10 k-points): 61 s on 16 vCPUs (Intel Xeon).", "Together these used 2.2 vCPU-hours."]}}